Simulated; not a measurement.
{"formula": "CuZnRuO4", "space_group": "Imma", "property": "electric field gradients and quadrupole couplings", "method": {"name": "r²SCAN+U (U = 3 eV on Cu)", "program": "dft", "known_error": "In our tests on 74 crystals, none a known magnet or with a U, 83 quadrupole couplings lay typically 10% from the measured ones, but small ones can be far off, and in four salts with nearly degenerate d orbitals Fe's Mössbauer splittings were mostly 1.6 to 3 times too large."}, "notes": ["The gradients are for atoms at rest. Vzz is the tensor's principal value of largest size. A coupling is the size of eQVzz/h, for the isotope's tabulated quadrupole moment Q (Stone, IAEA, INDC(NDS)-0833, 2021). A site's number counts its element's sites in the structure's order.", "The remaining notes are on the crystal's structure and ground state.", "r²SCAN+U can choose the wrong magnetic order, or give one to a crystal that really has none.", "Where Cu is beyond divalent, the gap and the moments can be false: r²SCAN with a U gave both to LaCuO₃, whose films are paramagnetic metals (Wang et al., arXiv:2504.07369, 2025)."], "caution": "Some of these results are doubtful; see the notes after them.", "values": {"sites": {"Cu": {"Vzz_1e21_V_per_m2": -13.4, "asymmetry": 0.14, "isotope": "63Cu", "quadrupole_coupling_size_MHz": 71.1, "highest_NQR_line_MHz": 35.6}, "Zn": {"Vzz_1e21_V_per_m2": -1.62, "asymmetry": 0.3, "isotope": "67Zn", "quadrupole_coupling_size_MHz": 4.77, "highest_NQR_line_MHz": 1.41}, "Ru": {"Vzz_1e21_V_per_m2": 13.2, "asymmetry": 0.66, "isotope": "101Ru", "quadrupole_coupling_size_MHz": 146, "highest_NQR_line_MHz": 40.9}, "O1": {"Vzz_1e21_V_per_m2": -3.09, "asymmetry": 0.92, "isotope": "17O", "quadrupole_coupling_size_MHz": 1.91, "highest_NQR_line_MHz": 0.512}, "O2": {"Vzz_1e21_V_per_m2": -6.02, "asymmetry": 0.14, "isotope": "17O", "quadrupole_coupling_size_MHz": 3.73, "highest_NQR_line_MHz": 1.11}}}, "structure": {"cell": {"a": 5.77, "b": 5.831, "c": 9.111}, "sites": [["Cu", "4c", 0.25, 0.25, 0.25], ["Zn", "4e", 0, 0.25, 0.6539], ["Ru", "4a", 0, 0, 0], ["O", "8h", 0, 0.0251, 0.2203], ["O", "8i", 0.2354, 0.25, 0.9819]], "relaxed_in": "r²SCAN+U (U = 3 eV on Cu)", "starting_structure": "a calculated one from the Alexandria database"}, "ground_state": {"method": "r²SCAN+U", "program": "dft", "energy_above_hull_meV_per_atom": 43, "magnetic_order": "ferrimagnetic"}, "notes_on_the_results": {"notes": ["Among the atoms of Cu, Vzz lies along 2 different directions.", "By Löwdin's projections, Cu's d orbitals hold 9.30 electrons, and dxy + dx²−y² − (dxz + dyz)/2 − dz² is −0.62, with z along the axis of Vzz. These counts move charge from anions to cations, so they compare only between sites with like neighbours, and to about 0.03 electron. A positive imbalance makes Vzz more positive, but uneven p orbitals, which aren't counted, often outweigh it.", "The gradients are those of the magnetic state, whose order, uneven filling of the orbitals or slight distortion can give a site a gradient or an asymmetry that the structure's symmetry forbids. Where it makes a site's atoms differ, the largest is given. Vzz runs from −6.02 to −5.57 at O2. An NQR line leaves out the hyperfine field of that order, which would split it.", "Where the asymmetry is near 1, Vzz's sign and axis say little.", "The remaining notes are on the crystal's structure and ground state.", "In its magnetic order, a distortion strains the crystal by up to 0.3% and shifts atoms by up to 0.03 Å, which is averaged out in the structure that is given.", "The electrons with a U may settle in several states, and this is the lowest that a search found in this cell.", "The crystal has moments on Ru, which has no U, and in our tests on such compounds so narrow a gap in r²SCAN+U was typically a seventh of HSE06's.", "The ground state leaves out spin–orbit coupling, which is strong on Ru, and can change or remove the moments, and with them the order and any gap."]}, "run_times": {"this_property": ["r²SCAN+U single point with electric field gradients (14 atoms, 245 k-points, spin-polarised): 27 s on 16 vCPUs (AMD EPYC).", "r²SCAN+U single point (14 atoms, 245 k-points, spin-polarised): 36 s on 16 vCPUs (AMD EPYC).", "Together these used 17 vCPU-minutes."]}}